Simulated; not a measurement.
{"formula": "HgSe", "space_group": "Pnma", "property": "relaxed structure and formation energy", "method": {"name": "r²SCAN+rVV10", "program": "our DFT code", "known_error": "On layered crystals in our tests, it missed measured formation enthalpies by 0.08 eV per atom and volumes by 1.9% on average. Its competing phases and elements may have used one too. Put on one zero, their energies agreed within 0.13 meV per atom in nine of ten, but about one magnetic run in fifty ended in another state."}, "notes": ["A learned potential took the relaxation's first steps, and DFT finished it. No distortion of lower symmetry was looked for, except any that an order of spins or orbitals brings, so the crystal may be unstable against one.", "The values with spin–orbit coupling rest on a further run, with no atom moved. All the others leave it out. In our tests on six compounds, our DFT code and VASP differed by 0.01 eV per atom on average in the coupling's effect on the formation energy.", "The hull is built from a list of measured and predicted phases of these elements, in the same method. Most of those were relaxed by a learned potential and then loosely by DFT, which in a few left the potential's cell as it was."], "caution": "Some of these results are doubtful; see the notes after them.", "structure": {"cell": {"a": 8.348, "b": 4.155, "c": 6.31}, "sites": [["Hg", "4c", 0.2137, 0.25, 0.0714], ["Se", "4c", 0.4147, 0.25, 0.7633]], "relaxed_in": "r²SCAN+rVV10", "before_relaxation": {"source": "a calculated one from the Alexandria database", "space_group": "Pnma", "cell": {"a": 9.177, "b": 4.274, "c": 6.543}, "sites": [["Hg", "4c", 0.2097, 0.25, 0.0282], ["Se", "4c", 0.3934, 0.25, 0.724]]}}, "values": {"formation_energy_eV_per_atom": -0.208, "energy_above_hull_meV_per_atom": 46, "cohesive_energy_eV_per_atom": 1.93, "band_gap_eV": 0.39, "gap_is_direct": true, "least_direct_gap_eV": 0.39, "density_g_per_cm3": 8.48, "volume_Å3_per_atom": 27.36, "magnetic_order": "none", "formation_energy_with_spin_orbit_eV_per_atom": -0.219, "band_gap_with_spin_orbit_eV": 0.39, "least_direct_gap_with_spin_orbit_eV": 0.39, "dimensions_of_bonding": 2, "is_polar": false, "nearest_neighbours_Å": {"Hg–Se": 2.57}, "neighbours": {"Hg": "4 Se (1 at 2.57, 2 at 2.63 and 1 at 3.27 Å) [HgSe₃ trigonal plane; 2 more Se at 3.88 Å]", "Se": "4 Hg (1 at 2.57, 2 at 2.63 and 1 at 3.27 Å)"}, "shortest_distances_of_other_pairs_Å": {"Hg–Hg": 3.83}, "lowest_mixture_of_other_formulas": [{"formula": "Hg2Se", "space_group": "C2/c", "share_of_atoms": 0.5, "formation_energy_eV_per_atom": -0.123, "structure_is_from": "our own calculations"}, {"formula": "HgSe2", "space_group": "Pa-3", "share_of_atoms": 0.5, "formation_energy_eV_per_atom": -0.07, "structure_is_by_analogy": true}], "energy_above_that_mixture_meV_per_atom": -112}, "measured": ["Measured on HgSe (F-43m): band gap 0.0 eV (zero-gap material).", "Measured on HgSe (F-43m): cohesive energy 344 kJ/mol, or 1.78 eV per atom (heats of formation).", "Measured on HgSe (F-43m): cohesive energy 344 kJ/mol (heats of formation).", "Measured on HgSe (F-43m): cohesive energy 1.78 eV per atom (heats of formation).", "Measured on HgSe (tiemannite, F-43m): density 8.239 g/cm³ (X-ray).", "Measured on HgSe (F-43m): density 8.25 g/cm³ (300 K).", "Measured on HgSe (tiemannite, F-43m): density 8.26 g/cm³ (given as specific gravity of mineral).", "Measured on HgSe (F-43m): formation enthalpy -43.3 kJ/mol.", "Measured on HgSe (sphalerite, F-43m): formation enthalpy -58.6 kJ/mol.", "Measured on HgSe (α, F-43m): formation enthalpy -57 kJ/mol, or -0.295 eV/atom (298.15 K, evaluated from vapour pressure, emf and solubility data).", "Measured on HgSe (F-43m): volume 27.98 Å³/atom (diffraction).", "Measured on HgSe (F-43m): volume 28.15 Å³/atom (diffraction).", "Measured on HgSe (F-43m): volume 28.07 Å³/atom (diffraction)."], "notes_on_the_results": {"notes": ["With a gap as narrow as this crystal's, r²SCAN+rVV10 can put the wrong valley lowest, as it does in Ge.", "Through its 4 Se, Hg shares edges with 2 Hg, and corners with 8 Hg (Hg–Se–Hg 95 to 171°).", "The strongest bonds, judged by their lengths, form layers, and the shortest contact between those is Hg–Se at 3.27 Å.", "The formation energy is relative to solid Hg and trigonal Se.", "The crystal lies 46 meV per atom above another structure of this formula, one from the Materials Project in space group P3_221. That structure has a formation energy of −0.254 eV per atom and 26.2 Å³ per atom, and is listed with 6 atoms in its primitive cell. On its own mesh of k-points, that structure's gap is 1.1 eV in r²SCAN+rVV10. The Materials Project or the COD lists a sample in that space group.", "Another structure of this formula, a measured one (COD 9000047) in space group F-43m, lies 21 meV per atom below the crystal.", "This formula's usual form at room temperature is the measured one in space group F-43m, though that isn't the lowest in this calculation.", "No moments survive from a start with parallel spins.", "The band gap is direct, at Γ.", "Spin–orbit coupling changes the gap by at most a third, and on average narrows the direct gaps by under a third of the least one, so the bands are taken not to be inverted by it.", "In r²SCAN+rVV10, a gap as narrow as this crystal's is often half the real one, or less."]}, "run_times": {"relaxation_and_ground_state": ["The learned potential PET-MAD, first guess at the structure, which DFT may not use (8 atoms): 12 s on 4 vCPUs (Intel Xeon).", "Our DFT code, r²SCAN+rVV10 single point, 5 runs (8 atoms): from 8 s (48 k-points, light settings) to 17 s (256 k-points) on 4 vCPUs (AMD EPYC), summing to 57 s.", "Our DFT code, r²SCAN+rVV10 relaxation, 2 runs (8 atoms): 15 s (90 k-points, 9 steps) and 15 s (200 k-points, 4 steps) on 16 vCPUs (AMD EPYC).", "Our DFT code, r²SCAN+rVV10 single point with band energies (8 atoms, 96 k-points, bands at 129 k-points): 9 s on 16 vCPUs (AMD EPYC).", "Our DFT code, r²SCAN+rVV10 single point with band energies (8 atoms, 96 k-points, bands at 4 k-points): 10 s on 4 vCPUs (AMD EPYC).", "Our DFT code, r²SCAN+rVV10+SOC single point with band energies, 2 runs (8 atoms, 48 k-points): 12 s (bands at 12 k-points) and 13 s (with a search for the band edges over many further k-points) on 16 vCPUs (AMD EPYC).", "Together these used 22 vCPU-minutes."]}}